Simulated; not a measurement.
{"formula": "NaNiHP2O7", "space_group": "P-1", "property": "band gap", "method": {"name": "HSE06, without phonons or spin–orbit coupling", "program": "dft", "known_error": "In our tests on 44 magnetic insulators of 3d metals, HSE06 missed the measured gap, mostly an edge of absorption, by 0.7 eV on average, and was usually too wide."}, "notes": ["Whether the gap is direct is judged in the zone of the magnetic cell, which is twice as large as the crystal's primitive cell and folds its bands.", "Excitations within a partly filled d shell can absorb light far below this gap.", "The remaining notes are on the crystal's structure and ground state.", "r²SCAN+U can choose the wrong magnetic order, or give one to a crystal that really has none."], "structure": {"cell": {"a": 6.455, "b": 6.508, "c": 6.585, "alpha": 67.04, "beta": 84.05, "gamma": 87.74}, "sites": [["Na", "2i", 0.1609, 0.3144, 0.2393], ["Ni", "2i", 0.3569, 0.7134, 0.3902], ["H", "2i", 0.2165, 0.5734, 0.8002], ["P", "2i", 0.1396, 0.2602, 0.7196], ["P", "2i", 0.3809, 0.8364, 0.8661], ["O", "2i", 0.04, 0.7631, 0.3993], ["O", "2i", 0.0912, 0.3815, 0.8745], ["O", "2i", 0.2067, 0.0132, 0.8749], ["O", "2i", 0.301, 0.7232, 0.7168], ["O", "2i", 0.33, 0.3634, 0.5523], ["O", "2i", 0.3835, 0.6664, 0.0988], ["O", "2i", 0.4185, 0.0454, 0.2478]], "relaxed_in": "r²SCAN+U (U = 2.4 eV on Ni)", "starting_structure": "a calculated one from the Alexandria database"}, "values": {"band_gap_eV": 5.92, "gap_type": "direct", "least_direct_gap_eV": 5.92, "sizes_of_the_largest_moments_within_atomic_spheres_μB": {"Ni": 1.75}}, "ground_state": {"method": "r²SCAN+U", "program": "dft", "energy_above_hull_meV_per_atom": 0, "band_gap_eV": 4.67, "magnetic_order": "antiferromagnetic"}, "run_times": {"this_property": ["HSE06 single point with band energies (48 atoms, 12 k-points, bands at 6 k-points, spin-polarised): 65 s on 16 vCPUs (Intel Xeon)."]}}